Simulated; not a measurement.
{"kind": "the pinning of a ferroelectric domain wall by a point defect", "material": "PbTiO₃", "phase": "the tetragonal perovskite (P4mm), whose non-polar parent is cubic", "condition": "on its own relaxed lattice", "wall": "head-to-tail 90° wall on (101)", "defect": "Mn in place of Ti paired with a vacancy of O, neutral", "site": "at (0.5, 0.5, 0.5) and (0.5, 0.5, 0) of the non-polar parent's cell", "method": "Plane-wave PAW DFT at 0 K, with no applied field and no zero-point energy, in our DFT code, whose builds are named with the runs below. The main method is r²SCAN+rVV10, on whose forces the structures were relaxed. The periodic cell has 260 sites and two walls, and is 37 Å long. Its vectors are held at the clean cell's for each place. The defect repeats every 9.6 Å along the wall, one to 89 Å², and every energy is for that area. One wall was put at 7 places, 1.4 Å apart. At each, the defect began on its own site, wherever the switching had carried that, and its diffusion wasn't searched. Deep in a domain the defect lies 9.3 Å or more from either wall. Each time DFT relaxed it, the learned potential PET-MAD then relaxed 11 shaken copies, and DFT tried the lowest other forms that it found, and those from the wall's other places, if any. The ion had lost part of its moment in at least one of the relaxed structures, so each was also relaxed with the cell held in another spin state and then let go, and the lower was kept. These walls slide easily, so each was held in place by one weighted sum of the polar shifts about it, with steps that PET-MAD proposed, and the barriers are read from those seven energies, which makes them lower bounds. At the lowest place the wall was then let go. The values in r²SCAN, PBEsol, LDA and HSE06 are single points on the main method's structures, which tend to agree better than separate relaxations would. In one test such points' barriers in the LDA and HSE06 changed by 15 mJ/m² with the cell's length, which is more than this wall's whole barrier, so those aren't given. Our DFT code's energies are on a shifted 2×2×1 k-mesh, at a cutoff of 540 eV (510 in HSE06). Its search for lower electronic states was on for each of those points, and the defect's were spin-polarised.", "numerical_checks": "For 55 cases in AlN, GaN and ZnO, a cell of 1.5 or 2 times the area, with longer columns, changed 54 bindings by 0.012 eV on average (7% of their mean size, and 0.15 eV at most, though some under 0.04 eV rose by half or more), and one by 0.22 eV, or 46% (GaN's N vacancy with a charge of +3, which took another form in the wider cell). But the barrier through the defect, less the clean wall's, fell in 46 of the 47 that have one, on average by about 100% of its mean size, and in nine enough to change its sign. For three defects in PbTiO₃, at 2.25 times the area, those two changes were 27% and 87%. For six at HfO₂'s Pbca wall, at twice the area, they were 7% and 104%, and for a charged vacancy the second changed sign. At another of HfO₂'s (010) walls three bindings fell by 8 to 38%, most for a charged vacancy that had held the wall partway through a step. So barriers, and such bindings, hold only for the cell that is named. Other walls of fluorites, and the niobates, hadn't been compared so. In 16 cases VASP's bindings on the same structures differed by 4% on average. Three times as many shaken copies changed none of 15 defects in AlN, HfO₂ and PbTiO₃ by over 1 meV, but shakes can miss a lower form altogether. Only fluorites can have had such starts, and the method says if they did. ", "series": ["The head-to-tail 90° wall on (101), in PbTiO₃, on its own relaxed lattice, with a defect at (0.5, 0.5, 0.5) and (0.5, 0.5, 0) of the non-polar parent's cell, in a supercell of 260 sites, changing the defect"], "lab_check": "No measured barrier or binding energy was found, nor any directly measured wall energy, so those are unchecked. The check on walls' widths was missed. In the main method PbTiO₃'s 90° wall has a width 2ξ of 3.5 Å, against 10 to 15 Å imaged at room temperature (65 to 77% less), and its energy of 70 mJ/m² is 40% above an estimate from those images (both as quoted in arXiv:cond-mat/0109257). Its 180° wall on SrTiO₃'s lattice goes from −90% to +90% in 1.4 cells, against 2 to 3 (arXiv:2209.01912). BaTiO₃'s 90° wall couldn't be compared, since its unstrained tetragonal phase is unstable at 0 K. PbTiO₃'s c/a is 1.086 in the main method and 1.167 in plain r²SCAN, against 1.064 at room temperature (2 and 10% more; doi:10.1107/S2052520616005114). Fe paired with an oxygen vacancy pins walls more than Nb does, as the hardening of PZT suggests (PMC5458888).", "frame": "The wall lies in the xy plane, with the domain A above it and B below, and a step moves it upwards, so that B grows. From the non-polar parent, A's cations are shifted against its anions towards +x, and B's towards −x, and at a 90° wall both towards +z as well. A row is a line of atoms along x.", "meanings": "The binding energy is how far the lowest of the wall's places lies below the defect deep in the domain that it prefers. It's about zero or negative for a defect that repels the wall. The highest climb is the largest rise from any place to a later one as the wall passes, where steps beyond those calculated are taken to have the clean barrier.", "binding_energy_eV": {"r²SCAN+rVV10": 0.316, "r²SCAN": 0.328, "PBEsol": 0.298, "LDA": 0.286, "HSE06": 0.354}, "energy_deep_in_B_less_that_deep_in_A_eV": {"r²SCAN+rVV10": -0.03, "r²SCAN": -0.033, "PBEsol": -0.017, "LDA": 0.073, "HSE06": -0.051}, "clean_wall's_barrier_eV": {"r²SCAN+rVV10": 0.043, "r²SCAN": 0.047, "PBEsol": 0.047}, "highest_climb_to_pass_the_defect_upwards_and_downwards_eV": {"r²SCAN+rVV10": [0.359, 0.389], "r²SCAN": [0.375, 0.408], "PBEsol": [0.345, 0.362]}, "as_the_wall_passes": {"states": ["defect deep in A", "wall 3.6 Å below the pair's middle", "wall 2.2 Å below the pair's middle", "wall 0.8 Å below the pair's middle", "wall 0.6 Å above the pair's middle", "wall 2.1 Å above the pair's middle", "wall 3.4 Å above the pair's middle", "wall 4.9 Å above the pair's middle", "defect deep in B"], "energies_eV": {"r²SCAN+rVV10": [0.0, -0.247, -0.337, -0.316, -0.301, -0.117, -0.03], "r²SCAN": [0.0, -0.349, -0.361, -0.328, -0.31, -0.215, -0.121, -0.033], "PBEsol": [0.0, -0.227, -0.304, -0.315, -0.28, -0.264, -0.174, -0.091, -0.017], "LDA": [0.0, -0.227, -0.274, -0.185, 0.001, 0.073], "HSE06": [0.0, -0.303, -0.406, -0.337, -0.151, -0.051]}}, "in_r²SCAN+rVV10": {"clean_wall_energy_mJ_per_m2": 69, "single_domain": {"lattice_Å": {"a": 3.875, "c": 4.21}, "change_of_polarisation_as_the_wall_passes_by_Berry_phases_µC_per_cm2": 142.2}, "deep_in_A": {"Mn in place of Ti": {"distances_to_the_nearest_counter_ions_Å": [1.98, 2.06, 2.09, 2.09, 2.11, 4.19], "Bader_charge": 1.52, "moment_µB": 4.33}, "a vacancy of O": {"distances_of_the_nearest_counter_ions_from_the_empty_site_Å": [2.37, 2.57, 2.8, 2.8, 2.87, 2.87]}, "from_the_first_part_to_the_second_Å": [-1.87, 0.0, -1.77], "furthest_move_of_a_host_atom": "Ti, by 0.61 Å"}, "deep_in_B": {"Mn in place of Ti": {"distances_to_the_nearest_counter_ions_Å": [2.0, 2.0, 2.04, 2.04, 2.49, 4.22], "Bader_charge": 1.47, "moment_µB": 4.35}, "a vacancy of O": {"distances_of_the_nearest_counter_ions_from_the_empty_site_Å": [2.06, 2.18, 2.68, 2.68, 3.22, 3.22]}, "from_the_first_part_to_the_second_Å": [-1.08, 0.0, -1.76], "furthest_move_of_a_host_atom": "O, by 0.28 Å"}, "at_the_lowest_of_the_wall's_places": {"Mn in place of Ti": {"distances_to_the_nearest_counter_ions_Å": [1.99, 2.06, 2.08, 2.08, 2.13, 4.19], "Bader_charge": 1.52, "moment_µB": 4.33}, "a vacancy of O": {"distances_of_the_nearest_counter_ions_from_the_empty_site_Å": [2.14, 2.45, 2.75, 2.76, 2.93, 2.94]}, "from_the_first_part_to_the_second_Å": [-1.72, 0.0, -1.75], "furthest_move_of_a_host_atom": "O, by 0.35 Å"}}, "from_the_last_filled_level_to_the_first_empty_one_on_the_k-mesh_deep_in_A_deep_in_B_and_at_the_lowest_place_eV": {"r²SCAN+rVV10": [0.76, 0.88, 0.77], "HSE06": [2.18, 2.34, 2.22], "with_the_walls_and_no_defect": {"r²SCAN+rVV10": 2.36, "HSE06": 3.27}}, "structure_in_r²SCAN+rVV10": {"about": "The atoms within 3.9 Å of the first-named part of the defect at the lowest of the wall's places, in Å from it.", "atoms": ["Mn 0.000 0.000 0.000", "O 1.510 0.000 1.291", "O -1.723 0.000 1.130", "O -0.330 2.014 -0.412", "O -0.330 -2.014 -0.413", "O 1.143 0.000 -1.797", "Pb 2.803 1.867 0.150", "Pb 2.804 -1.868 0.150", "Pb -2.845 -1.961 0.125", "Pb -2.846 1.961 0.125", "Pb -0.231 2.077 -2.771", "Pb -0.231 -2.078 -2.771", "Pb 0.292 1.904 2.927", "Pb 0.292 -1.906 2.928", "Ti -2.686 0.000 2.771", "Ti 2.530 0.000 -2.919", "Ti -0.110 3.875 -0.030", "Ti -0.110 -3.875 -0.031"]}, "run_times": ["r²SCAN+rVV10 relaxation of the unit cell in our DFT code, with starts or steps proposed by the learned potential PET-MAD, and its Berry phases (5 atoms): 31 s on 8 vCPUs (AMD EPYC).", "r²SCAN+rVV10 relaxations and elastic bands of a clean wall in our DFT code, with starts or steps proposed by the learned potential PET-MAD (65 atoms): 1,743 s on 8 vCPUs (AMD EPYC).", "r²SCAN+rVV10 single points in our DFT code, with a search for lower electronic states (65 atoms): 338 s on 8 vCPUs (AMD EPYC).", "r²SCAN+rVV10 relaxations of the clean wall in the defect's cell, in our DFT code, with starts or steps proposed by the learned potential PET-MAD (260 atoms): 2,021 s on 60 vCPUs (Intel Xeon).", "r²SCAN+rVV10 relaxations of the defect with the wall at one place, in our DFT code, with starts or steps proposed by the learned potential PET-MAD, 10 runs (259 atoms): 136 to 9,788 s each on 32 vCPUs (AMD EPYC, AMD EPYC 9755, Intel Xeon).", "r²SCAN+rVV10 relaxations of the defect in our DFT code, held in another spin state and then let go, 9 runs (259 atoms): 2,762 to 12,290 s each on 32 vCPUs (Intel Xeon).", "r²SCAN+rVV10 relaxations in our DFT code, where the defect's forms at the wall's places differed, from each other's (259 atoms): 17,029 s on 32 vCPUs (AMD EPYC).", "r²SCAN+rVV10 single points in our DFT code, with a search for lower electronic states, 2 runs (259 to 260 atoms): 850 to 4,161 s each on 32 vCPUs (AMD EPYC).", "r²SCAN single points in our DFT code, with a search for lower electronic states, 2 runs (259 to 260 atoms): 750 to 3,825 s each on 32 vCPUs (AMD EPYC).", "PBEsol single points in our DFT code, with a search for lower electronic states, 2 runs (259 to 260 atoms): 233 to 3,461 s each on 32 vCPUs (AMD EPYC, Intel Xeon).", "LDA single points in our DFT code, with a search for lower electronic states, 2 runs (259 to 260 atoms): 182 to 2,308 s each on 32 vCPUs (AMD EPYC).", "HSE06 single points in our DFT code, with a search for lower electronic states (260 atoms): 4,630 s on 60 vCPUs (Intel Xeon).", "HSE06 single points in our DFT code, with a search for lower electronic states (259 atoms): 984 s on one H100."]}